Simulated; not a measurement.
{"formula": "LaAlO3", "space_group": "P-1", "property": "spin–orbit splittings at the band edges", "method": {"name": "r²SCAN with spin–orbit coupling", "program": "dft", "known_error": "In our tests on 11 semiconductors with no atom heavier than tellurium, r²SCAN's split-off energies were typically 5% under the measured ones (in Carrier and Wei, arXiv:cond-mat/0403409), while its gaps are usually too narrow, and its spin splittings have had only one test against measurement (Sakano et al., arXiv:1205.3005)."}, "notes": ["The bands, and so the gap, were made self-consistent with spin–orbit coupling, with no atom moved.", "The crystal has an inversion, which with time reversal keeps every level twofold, so no band's spins are split.", "Coordinates of k are in the reciprocal axes of the conventional cell.", "The remaining notes are on the crystal's structure and ground state.", "The gap in r²SCAN is typically 20 to 30% too narrow, by our tests."], "structure": {"cell": {"a": 6.776, "b": 7.866, "c": 8.026, "alpha": 102.93, "beta": 92.7, "gamma": 93.4}, "sites": [["La", "2i", 0.0789, 0.2505, 0.0258], ["La", "2i", 0.2774, 0.4045, 0.6117], ["La", "2i", 0.3714, 0.9184, 0.6871], ["Al", "2i", 0.1485, 0.9782, 0.2963], ["Al", "2i", 0.1866, 0.6044, 0.3015], ["Al", "2i", 0.4132, 0.7229, 0.0353], ["O", "2i", 0.041, 0.4193, 0.313], ["O", "2i", 0.0404, 0.7831, 0.3356], ["O", "2i", 0.0478, 0.9471, 0.8097], ["O", "2i", 0.2253, 0.5731, 0.0791], ["O", "2i", 0.3083, 0.0918, 0.4631], ["O", "2i", 0.309, 0.926, 0.1225], ["O", "2i", 0.3576, 0.2496, 0.8484], ["O", "2i", 0.3803, 0.6397, 0.4555], ["O", "2i", 0.4307, 0.682, 0.8158]], "relaxed_in": "r²SCAN", "starting_structure": "a calculated one from the Alexandria database"}, "values": {"r²SCAN_gap_without_the_coupling_eV": 4.94, "r²SCAN_gap_with_the_coupling_eV": 4.94, "valence_top_at": "zone-boundary point k = (0, 0.5, −0.5)", "conduction_bottom_at": "Γ", "valence_spin_splitting_meV": 0, "valence_spin_splitting_coefficient_α_eV_Å": 0, "conduction_spin_splitting_meV": 0, "conduction_spin_splitting_coefficient_α_eV_Å": 0}, "measured": ["Measured on LaAlO3 (R-3c): band gap 5.6 eV (single crystal, optical measurement).", "Measured on LaAlO3 (amorphous): band gap 5.6 eV."], "ground_state": {"method": "r²SCAN", "program": "dft", "energy_above_hull_meV_per_atom": 122, "magnetic_order": "none"}, "notes_on_the_results": {"notes": ["Without the coupling, neither edge is a threefold level that lies clear of the other bands, so no split-off energy is given.", "The remaining notes are on the crystal's structure and ground state.", "The crystal lies 122 meV per atom above another structure of this formula, a measured one (COD 1521190) in space group R-3c."]}, "run_times": {"this_property": ["r²SCAN+SOC single point with band energies (30 atoms, 24 k-points, with a search for the band edges over many further k-points): 56 s on 16 vCPUs (Intel Xeon)."]}}